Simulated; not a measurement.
{"title": "Selective deposition: the packing of a layer of Si(nPr)(OMe)₃ [trimethoxy(propyl)silane] on bare Mo(110)", "series": [{"series": "Selective deposition: a layer of Si(nPr)(OMe)₃ [trimethoxy(propyl)silane] on each surface", "what_changes": "the surface"}, {"series": "Selective deposition: a layer of each inhibitor on bare Mo(110)", "what_changes": "the inhibitor"}], "layer": "a layer of SiC₅H₁₃O₂ and CH₂O from Si(nPr)(OMe)₃, held by Si–Mo and O–Mo bonds", "equation": "Si(nPr)(OMe)₃ → SiC₅H₁₃O₂* + CH₂O* + ½ H₂", "notation": "A star marks what is bound to the surface. The bonds to the face that are named or listed are only those of each molecule's largest fragment.", "method": {"slab": "The slab was cut from the bulk crystal, with 4 atomic layers. The lowest 2 are held at the bulk's places. Its pattern was then repeated in a wider cell. For this record DFT relaxed all but the 44 held atoms of the slab's 88 (Mo₈₈), in a periodic cell of 12.96 by 13.34 Å at 117° (1.54 nm²) that is 25 Å high.", "dft": "Plane-wave PAW DFT, with a cutoff of 540 eV (around which the plane waves fade out), a 2×2 mesh of k-points shifted from Γ by 0.5 and 0.5 of a step, Gaussian smearing of 0.2 eV and a dipole correction. Each gas is one molecule in a box, at the same cutoff. Structures were converged on r²SCAN+rVV10's own forces, nearly always to 0.04 eV/Å, and to 0.1 unless a doubt says otherwise, by our optimiser, in which a learned potential only chooses the next point. Each energy is then a single point with a search for lower electronic states, magnetic ones included. The values in optB88-vdW, rev-vdW-DF2 and RPBE are such single points on r²SCAN+rVV10's structures, and not those methods' own minima or saddles. RPBE has no dispersion term, so can put a state that dispersion binds, as it does a large adsorbed molecule, far too high.", "form": "Its form is the product of a first reaction on the clean face: scission of one of its C–H bonds, in whose relaxed product other bonds changed too (Si–O parted). Our rule on r²SCAN+rVV10's rates picked it as the likeliest to last, of the forms that were calculated. The hydrogen that it leaves on the face is taken to go as H₂, with no barrier calculated. The fragment may well go on to lose more, which this layer leaves out.", "search": "Molecules were added one at a time, from 405 starts in all, which the potential PET-MAD (PET-MAD-S 1.6, learned from r²SCAN without spin), with D3(BJ) added, relaxed and ranked. The molecules could change their sites, and evenly spaced starts were tried too. The best were also annealed from 450 K with a second learned potential. At each listed coverage DFT took a few steps from the best few of each search, and relaxed the lowest. A lower packing may exist.", "lower_forms": "In r²SCAN+rVV10, the search for a precursor's reactions on this layer found the layer with a hole 0.23 eV lower. DFT relaxed each such form, in which molecules or protons have moved. The energies below are the lowest forms', but the structures, their other properties and the run times are the first search's. RPBE wasn't run on all those forms, so some energies lack it."}, "known_errors": ["This method's transition states missed our check against measurements: r²SCAN+rVV10 put 18 of 19, mostly of small molecules on silicon and metals, lower against the gas than experiments do, and was off by 0.38 eV on average (76% of their mean size, or 3.7 decades in a rate at 250 °C), and rev-vdW-DF2 by 0.30 eV (59%). A second check judged r²SCAN+rVV10's mean errors by pass marks that we fixed beforehand. Its measurements are mostly of small molecules, and its desorptions mostly of weakly bound ones, near 200 K. The 55 free-energy barriers to desorption from metals were 22% off, mostly too high, which passes, but is no better than guessing one value for all (rev-vdW-DF2 was 30% off, mostly too low, and misses). Without Au and Ag r²SCAN+rVV10's error is 32%, which would miss. The 31 on bare oxides and graphite were 18% off, which passes (rev-vdW-DF2 was 29% off, and misses). The 20 prefactors of desorption were 1.5 decades off, mostly too high, which only just passes, but is no better than guessing one value for all. The 16 free-energy barriers to a first reaction on metals were 26% off, mostly too low, which misses (rev-vdW-DF2 was 26% off, mostly too low, and misses). The 14 free-energy barriers to a layer's decomposition on metals were 51% off, mostly too high, which misses, and is no better than guessing one value for all (rev-vdW-DF2 was 50% off, and misses). The worst was four times too high, in a perfect layer that left its fragments no free site, and 3 more layers gave no value. The 10 chances that a precursor reacts at a collision were 4.2 decades off, too high in 8, which misses, and is no better than guessing one value for all (rev-vdW-DF2 was 4.0 decades off, too high in 8, and misses). About half of those references are our estimates from the dose that saturates a face, whereas the calculation is for its best site. The 12 chances that H₂ or CH₄ reacts at a collision with a metal were 1.6 decades off, too high in 12, which passes (rev-vdW-DF2 was 1.0 decades off, too high in 10, and passes). The 43 full layers' densities were 27% off, which misses. On metals the outcome was right for 42 of 43 molecules that react on heating, and 18 of 27 that leave whole, which misses. Another 5 of its slowest cases hadn't ended. No rate was checked for a precursor of Mo, Ru or Hf, on a native oxide, or for any precursor on a layer.", "Of 30 random early layers that were searched again, twice as hard and from another seed, 28 (nine on conductors) were compared in r²SCAN+rVV10, as the other two had since been given another form. The full layer's count changed in 10 (36%), by one molecule in seven and by two in three, so its density is rough. At the same coverage the mean energy of adding moved by 0.05 eV on average (4% of its mean size), either way. The first molecule's moved by over 0.1 eV in five, and by 0.69 eV (32%) at most.", "Every molecule takes one form, that of the first on the clean face, and counts only if it lies about as close to the face as that. Later reactions, such as further bonds to the face or cross-links, are left out, as are the barriers to adding each molecule. The cell holds a whole number of molecules, so the density comes in steps of 0.65 per nm². A real layer has disorder and gaps that so small a cell can't show.", "Energies are electronic ones, extrapolated to no smearing, with no zero-point, thermal or entropy terms and no spin–orbit coupling. They hold for this slab and coverage, and the slab's size wasn't varied for this case.", "These are calculated steps on ideal slabs, and no forecast of whether or where a film grows, even where the methods agree. A rule that we built on such steps called 22 of 50 published cases of selective deposition rightly (44%), where always saying “no selectivity” gets 25."], "doubts": ["Some of these results are doubtful; see the notes after them."], "coverages": {"about": "An energy of adding is the equation's, for each molecule that was added since the row before, and is negative where that is favourable. Heights are those of each molecule's top atom above the clean face's four highest heavy atoms. The hidden share and the widest opening (a circle's diameter) are of the molecules' van der Waals spheres, seen from straight above. The spacing is the mean distance to the nearest molecule's foot. Charges are Bader's, for each molecule's largest fragment. All but the energies are r²SCAN+rVV10's.", "in_order": [{"molecules": 0, "per_nm2": 0.0, "dipole_e_Å": 0.1, "work_function_eV": 4.76}, {"molecules": 1, "per_nm2": 0.7, "energy_of_adding_eV": {"r²SCAN+rVV10": -2.9, "rev-vdW-DF2": -2.66, "optB88-vdW": -2.62, "RPBE": -0.52}, "bonds_to_the_face": {"Si–Mo": {"for_each_molecule": 1.0, "mean_Å": 2.51}, "O–Mo": {"for_each_molecule": 2.0, "mean_Å": 2.22}}, "heights_Å": [5.0], "spacing_Å": 13.0, "hidden_share": 0.39, "widest_opening_Å": 6.5, "charge_e": -0.41, "dipole_e_Å": 0.91, "work_function_eV": 3.8}, {"molecules": 2, "per_nm2": 1.3, "bonds_to_the_face": {"Si–Mo": {"for_each_molecule": 1.0, "mean_Å": 2.51}, "O–Mo": {"for_each_molecule": 2.0, "mean_Å": 2.23}}, "heights_Å": [4.9, 5.5], "spacing_Å": 5.6, "hidden_share": 0.73, "widest_opening_Å": 5.1, "charge_e": -0.48, "dipole_e_Å": 1.36, "work_function_eV": 3.26}, {"molecules": 3, "per_nm2": 2.0, "is": "the full layer", "bonds_to_the_face": {"Si–Mo": {"for_each_molecule": 1.0, "mean_Å": 2.5}, "O–Mo": {"for_each_molecule": 1.7, "mean_Å": 2.25}}, "heights_Å": [5.8, 5.8, 6.3], "spacing_Å": 5.1, "hidden_share": 0.97, "widest_opening_Å": 0.8, "charge_e": -0.42, "dipole_e_Å": 1.58, "work_function_eV": 2.99}, {"molecules": 4, "per_nm2": 2.6, "is": "one more than the full layer", "bonds_to_the_face": {"Si–Mo": {"for_each_molecule": 1.5, "mean_Å": 2.64}, "O–Mo": {"for_each_molecule": 1.5, "mean_Å": 2.34}}, "heights_Å": [5.9, 6.1, 7.1, 7.1], "spacing_Å": 5.0, "hidden_share": 1.0, "widest_opening_Å": 0.3, "charge_e": -0.41, "dipole_e_Å": 1.6, "work_function_eV": 2.97}]}, "full_layer": {"criterion": "By our own criterion the layer is full once further molecules would each gain over 1.5 eV less than the first, on average. That is, roughly and within bounds of our own, how much more weakly a molecule could bind and still be taken up and stay at 200 °C.", "molecules": 3, "per_nm2": 2.0, "count_by_each_method_among_the_listed_coverages": {"r²SCAN+rVV10": 3, "rev-vdW-DF2": 3, "optB88-vdW": 3, "RPBE": 2}}, "values": [{"quantity": "the energy of adding the first molecule", "eV": {"r²SCAN+rVV10": -2.9, "rev-vdW-DF2": -2.66, "optB88-vdW": -2.62, "RPBE": -0.52}, "agreement": "The slab's 3 methods with dispersion agree on the sign, and span 0.28 eV, or 10% of r²SCAN+rVV10's value. RPBE, without dispersion, has the same sign as r²SCAN+rVV10."}, {"quantity": "the mean energy of adding a molecule, up to the full layer", "eV": {"r²SCAN+rVV10": -2.32, "rev-vdW-DF2": -2.09, "optB88-vdW": -2.14, "RPBE": 0.36}, "agreement": "The slab's 3 methods with dispersion agree on the sign, and span 0.23 eV, or 10% of r²SCAN+rVV10's value. RPBE, without dispersion, has the opposite sign to r²SCAN+rVV10."}], "notes": ["On a 3×3 mesh of k-points, r²SCAN+rVV10 moves the first molecule's energy by +0.01 eV (0%).", "On a 3×3 mesh of k-points, r²SCAN+rVV10 moves the full layer's mean energy by +0.00 eV (0%).", "optB88-vdW's values are less sure, since the program warned of the cell with 4 molecules (density in vacuum).", "rev-vdW-DF2's values are less sure, since the program warned of the cell with 4 molecules (density in vacuum).", "RPBE's values are less sure, since the program warned of the cell with 4 molecules (density in vacuum)."], "structure": {"about": "The full layer as r²SCAN+rVV10 relaxed it, in Å, without the hydrogens on carbon. The vacuum lies along +z.", "cell_in_the_plane": [[12.96, 0.0], [-6.1, 11.86]], "molecules": ["Si 5.82 1.72 14.79; C 2.75 0.48 17.44; C 3.46 1.22 16.32; C 4.98 0.99 16.31; C 5.37 4.18 16.08; O 5.67 3.41 14.92; C 8.13 0.73 16.02; O 7.51 1.50 14.99; C 1.53 4.17 14.30; O 2.93 4.46 14.27", "Si -3.38 3.99 14.81; C -5.15 6.03 18.09; C -4.55 5.77 16.72; C -4.14 4.31 16.51; C -1.20 5.47 15.94; O -1.95 4.94 14.86; C -1.69 2.01 15.88; O -2.64 2.42 14.89; C 1.13 9.53 14.50; O 0.22 10.58 14.36", "Si 4.64 8.97 14.98; C 2.49 6.27 17.54; C 2.79 7.45 16.62; C 4.25 7.58 16.21; C 4.49 10.62 17.18; O 4.29 10.40 15.80; C 7.26 9.18 16.00; O 6.36 8.95 14.92; C 10.43 9.04 14.34; O 10.19 7.63 14.27"], "atoms_of_the_face_that_they_are_bonded_to": "Mo 3.85 8.63 12.60; Mo 3.47 5.93 12.68; Mo 7.98 1.60 12.75; Mo 1.50 10.77 12.69; Mo 1.12 8.10 12.61; Mo 0.72 5.42 12.55; Mo 5.79 3.82 12.72; Mo 5.26 1.10 12.47; Mo -1.19 10.19 12.69; Mo -1.50 7.57 12.61; Mo -1.85 4.88 12.62; Mo 3.04 3.22 12.60; Mo -3.81 9.78 12.58; Mo 8.80 6.97 12.68; Mo 8.40 4.32 12.61; Mo 0.45 2.71 12.64; Mo 6.51 9.15 12.72; Mo 10.66 2.15 12.68"}, "notes_on_the_results": {"doubts": ["A lone molecule's first product reacted further as DFT relaxed it, and the layer is of what it became. In a crowded layer that might not happen.", "The program warned of the cell with 4 molecules (density in vacuum)."]}, "run_times": ["search for a layer's packing with the learned potential PET-MAD and D3(BJ), 4 runs (113 to 188 atoms): 235 to 600 s each on 32 vCPUs (AMD EPYC, Intel Xeon).", "r²SCAN+rVV10 relaxation, with the learned potential PET-MAD choosing the steps, 3 runs (88 to 138 atoms): 86 to 374 s each on 16 vCPUs (AMD EPYC).", "r²SCAN+rVV10 single point, with a search for lower electronic states, 8 runs (88 to 188 atoms): 847 to 1,824 s each on 16 vCPUs (AMD EPYC, Intel Xeon).", "anneals by molecular dynamics, and relaxations with a learned potential, and not DFT, 4 runs (113 to 188 atoms): 166 to 186 s each on one shared H100.", "r²SCAN+rVV10 start of a relaxation, with the learned potential PET-MAD choosing the steps, 20 runs (113 to 188 atoms): 149 to 1,262 s each on 16 vCPUs (AMD EPYC, Intel Xeon).", "r²SCAN+rVV10 relaxation of a molecule in the DFT code, with the learned potential PET-MAD choosing the steps, 2 runs (2 to 26 atoms): 11 to 137 s each on 8 vCPUs (AMD EPYC, Intel Xeon).", "r²SCAN+rVV10 single point of a molecule in the DFT code, with a search for lower electronic states, 2 runs (2 to 26 atoms): 20 to 79 s each on 8 vCPUs (AMD EPYC).", "search for a layer's weakest molecule with the learned potential PET-MAD and D3(BJ) (163 atoms): 48 s on 16 vCPUs (Intel Xeon).", "rev-vdW-DF2 single point, with a search for lower electronic states, 6 runs (88 to 188 atoms): 428 to 741 s each on 16 vCPUs (AMD EPYC).", "optB88-vdW single point, with a search for lower electronic states, 6 runs (88 to 188 atoms): 435 to 2,058 s each on 16 vCPUs (AMD EPYC, Intel Xeon).", "RPBE single point, with a search for lower electronic states, 6 runs (88 to 188 atoms): 454 to 854 s each on 16 vCPUs (AMD EPYC).", "rev-vdW-DF2 single point of a molecule in the DFT code, with a search for lower electronic states, 2 runs (2 to 26 atoms): 18 to 47 s each on 8 vCPUs (AMD EPYC).", "optB88-vdW single point of a molecule in the DFT code, with a search for lower electronic states, 2 runs (2 to 26 atoms): 16 to 48 s each on 8 vCPUs (AMD EPYC, Intel Xeon).", "RPBE single point of a molecule in the DFT code, with a search for lower electronic states, 2 runs (2 to 26 atoms): 9 to 44 s each on 8 vCPUs (AMD EPYC).", "r²SCAN+rVV10 single point, with a search for lower electronic states, 2 runs (113 to 163 atoms): 607 to 677 s each on 32 vCPUs (AMD EPYC)."]}